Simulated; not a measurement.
{"formula": "RuRhAl2", "space_group": "Fm-3m", "property": "Bader charges", "method": {"name": "r²SCAN, with Bader's analysis of the density", "program": "our DFT code", "known_error": "In our tests on over 100 crystals, our DFT code's and VASP's mean charges of an element differed by 0.01 e in the median, and by about 0.3 e at most, in perchlorates, where our DFT code's match a calculation with all the electrons."}, "notes": ["A Bader charge is not an oxidation state: in a salt it's usually smaller, and in an alloy it also counts how the atoms share the space.", "Our own script averages the atoms' charges, and gives any maximum of the density on a bond between two like atoms of a non-metal or metalloid to those atoms.", "Electrons between the atoms, as in an electride, count as an atom's unless the density has a maximum there."], "structure": {"cell": {"a": 5.951}, "sites": [["Ru", "4a", 0, 0, 0], ["Rh", "4b", 0.5, 0.5, 0.5], ["Al", "8c", 0.25, 0.25, 0.25]], "relaxed_in": "r²SCAN", "starting_structure": "a calculated one from the Open Quantum Materials Database"}, "values": {"mean_charges_e": {"Ru": -2.1, "Rh": -2.08, "Al": 2.09}, "mean_basin_volumes_Å3": {"Ru": 21.7, "Rh": 21.1, "Al": 4.9}}, "ground_state": {"method": "r²SCAN", "program": "our DFT code", "energy_above_hull_meV_per_atom": 0, "magnetic_order": "none"}, "run_times": {"this_property": ["Our DFT code, r²SCAN single point with Bader charges (4 atoms, 16×16×16 k-mesh): 6 s on 4 vCPUs (AMD EPYC)."]}}